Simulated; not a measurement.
{"title": "On bare bixbyite Y₂O₃(111), one Y atom takes 3 Cl and then 2 CH₃CN", "sort": "ligand addition", "process": "A model of a step in thermal atomic layer etching. Materials and reagents are varied systematically, so this pair needn't be a known or workable etch.", "surface": "bare bixbyite Y₂O₃(111). The reacting atom is one of the top Y atoms, chosen for its low coordination. It starts with 5 O as neighbours.", "notation": "Each energy is that of its equation's right side less the left, so it's negative where energy is released. What isn't in square brackets is a gas.", "series": [{"series": "On oxides, a metal atom takes 3 Cl and then 2 CH₃CN", "what_changes": "the surface", "here": "bare bixbyite Y₂O₃(111)"}, {"series": "On the (111) face of a bixbyite oxide, a metal atom takes 3 Cl and then 2 CH₃CN", "what_changes": "the compound", "here": "Y₂O₃"}, {"series": "On bare bixbyite Y₂O₃(111), one Y atom takes 3 Cl and then 2 of a neutral base", "what_changes": "the ligand", "here": "CH₃CN"}, {"series": "On bare bixbyite Y₂O₃(111), one Y atom takes 3 Cl and then one CH₃CN after another", "what_changes": "their number", "here": 2}], "method": {"slab": "The slab was cut from the bulk crystal, with 3 trilayers, of which the lowest is held. Its back is bare and relaxed. For this record DFT relaxed all but the 40 held atoms of the slab's 120 (Y₄₈O₇₂), in a periodic cell of 14.97 by 14.97 Å at 120° (1.94 nm²) that is 27.5 Å high.", "dft": "Plane-wave PAW DFT in our DFT code, with a cutoff of 570 eV (around which the plane waves fade out), the Γ point alone, Gaussian smearing of 0.02 eV and a dipole correction. Each gas is one molecule in a box, at the same cutoff. Structures were converged on r²SCAN+rVV10's own forces, to 0.03 eV/Å unless a doubt says otherwise, by our optimiser, in which a learned potential only chooses the next point. Each energy is then a single point with a search for lower electronic states, magnetic ones included. The values in HSE06-D3(BJ), rev-vdW-DF2, RPBE and ωB97M-V are such single points on r²SCAN+rVV10's structures, and not those methods' own minima or saddles. RPBE has no dispersion term, so can put a state that dispersion binds, as it does a large adsorbed molecule, far too high.", "search": "Each changed surface was searched with the potential PET-MAD-S 1.6, learned from r²SCAN without spin, with D3(BJ) added, in 480 to 912 relaxations from random starts, short hot dynamics, ligands placed anew, hops of anions and hops of protons. Only forms in which every ligand is whole and bonded to the reacting atom, and no other metal atom has moved by over 1.6 Å, were counted. Those counts include a deeper search, from new starts and with more moves of anions, for the surface with 3 Cl and 1 CH₃CN on its Y atom and 3 H on its O atoms, the surface with 3 Cl and 2 CH₃CN on its Y atom and 3 H on its O atoms and the surface without its Y atom and with 3 H in its place. Some of its starts had the Cl and OH where other ligands' searches had put them. The vacancy was also searched without the limit on moves, which gained 0.1 eV at most. More starts were then made from these states' forms and their relatives' (with other ligands, or more or fewer, on this slab or a like one), and most were first relaxed and ranked with a second learned potential. Such a start led DFT to the given form of [the surface with 3 Cl and 1 CH₃CN on its Y atom and 3 H on its O atoms] and [the surface with 3 Cl and 2 CH₃CN on its Y atom and 3 H on its O atoms]. This record's counts and times leave out that ranking, and the starts that weren't kept. Molecules' shapes and spins were searched with the learned potential OrbMol-v2. DFT relaxed the lowest one or few of each, and its own lowest is given. A lower form may exist.", "crystal": "The bulk crystal is Y₂O₃ in the space group Ia-3, relaxed in r²SCAN+rVV10, with a 3×3×3 mesh of k-points."}, "known_errors": ["This sort of step hasn't been checked against measurements on surfaces.", "A search with twice the effort and another seed led DFT to a form of one of the changed surfaces over 0.1 eV lower in 11 of 46 repeated cases (by up to 1.33 eV). Those repeats were made without any deeper search. On halides, slabs with 1.5 to 2.1 times the atoms changed 12 cases' energies by 0.076 eV on average (2.1% of their mean size), and by at most 0.22. VASP, on the same structures and where it found the same total moments, changed 26 cases' energies by 0.035 eV on average (1.3% of their mean size), and by at most 0.18. A finer k-mesh changed 24 cases' energies by 0.007 eV on average (0.2% of their mean size), and by at most 0.08.", "With two or more ligands on the atom, one search alone can miss a far lower form. ", "Molecules and crystals passed our check of the changes between like cases, against measured or tabulated enthalpies, which include the vibrations that these energies lack. r²SCAN+rVV10's mean errors, with their shares of the enthalpies' mean size, were 0.17 eV (5%) for 19 sublimations of halides, 0.10 eV (9%) for 13 gaseous dimers and adducts, 0.31 eV (33%) for 9 gas reactions that each exchange two to four F for Cl (half of it from InF₃ alone) and 0.33 eV (35%) for 4 reactions that form gaseous acetylacetonates. In the first two groups its values mostly lie above the enthalpies. On r²SCAN+rVV10's structures the four shares were 4, 8, 50 and 52% in HSE06-D3(BJ); 11, 10, 39 and 46% in rev-vdW-DF2; 43, 42, 41 and 53% in RPBE; 4, 5, 35 and 24% in ωB97M-V.", "Energies are electronic ones, extrapolated to no smearing, with no zero-point, thermal or entropy terms and no spin–orbit coupling. They hold for this slab and coverage, and the slab's size wasn't varied for this case.", "These are differences between minima. No barrier was calculated, nor any decomposition of the ligands, and each gas is the one written molecule, though some would condense or form larger ones."], "values": [{"quantity": "energy to take up the last ligand", "definition": "[the surface with 3 Cl and 1 CH₃CN on its Y atom and 3 H on its O atoms] + CH₃CN → [the surface with 3 Cl and 2 CH₃CN on its Y atom and 3 H on its O atoms]", "eV": {"r²SCAN+rVV10": -0.37, "HSE06-D3(BJ)": -0.38, "rev-vdW-DF2": -0.31, "ωB97M-V": -0.4}}, {"quantity": "energy for the atom to leave with its ligands", "definition": "[the surface with 3 Cl and 2 CH₃CN on its Y atom and 3 H on its O atoms] → [the surface without its Y atom and with 3 H in its place] + YCl₃(CH₃CN)₂", "eV": {"r²SCAN+rVV10": 6.07, "HSE06-D3(BJ)": 6.21, "rev-vdW-DF2": 5.38, "RPBE": 2.83, "ωB97M-V": 6.52}, "agreement": "The 4 methods with dispersion agree on the sign, and span 1.14 eV, or 19% of r²SCAN+rVV10's value. RPBE, without dispersion, has the same sign as r²SCAN+rVV10."}, {"quantity": "energy of the whole removal from this site", "definition": "[the starting surface] + 3 HCl + 2 CH₃CN → [the surface without its Y atom and with 3 H in its place] + YCl₃(CH₃CN)₂", "eV": {"r²SCAN+rVV10": -2.48, "HSE06-D3(BJ)": -2.4, "rev-vdW-DF2": -2.22, "RPBE": -2.37, "ωB97M-V": -2.32}, "agreement": "The 4 methods with dispersion agree on the sign, and span 0.26 eV, or 10% of r²SCAN+rVV10's value. RPBE, without dispersion, has the same sign as r²SCAN+rVV10."}, {"quantity": "energy of the whole removal from the bulk crystal", "definition": "[one Y atom's share of the bulk crystal] + 3 HCl + 2 CH₃CN → YCl₃(CH₃CN)₂ + 1.5 H₂O", "eV": {"r²SCAN+rVV10": -1.07, "HSE06-D3(BJ)": -1.0, "rev-vdW-DF2": -0.98, "RPBE": -1.49, "ωB97M-V": -0.95}, "agreement": "The 4 methods with dispersion agree on the sign, and span 0.12 eV, or 11% of r²SCAN+rVV10's value. RPBE, without dispersion, has the same sign as r²SCAN+rVV10."}], "notes": ["In the search for the surface with 3 Cl and 1 CH₃CN on its Y atom and 3 H on its O atoms, the learned potential met a form 1.04 eV below the given one, in which a ligand was no longer bonded to the reacting atom, and which DFT didn't calculate. That form was passed over, so the state may be metastable.", "With 3 Cl and 1 CH₃CN, 1 Cl lies under the surface, and no way there was calculated. So that state's energy isn't that of binding on top.", "With 3 Cl and 1 CH₃CN, 2 of the surface's own O have changed site. That state's energy includes this, on which the methods can differ much.", "In the search for the surface with 3 Cl and 2 CH₃CN on its Y atom and 3 H on its O atoms, the learned potential met a form 1.09 eV below the given one, in which a ligand was no longer bonded to the reacting atom, and which DFT didn't calculate. That form was passed over, so the state may be metastable.", "With 3 Cl and 2 CH₃CN, 1 Cl lies under the surface, and no way there was calculated. So that state's energy isn't that of binding on top.", "With 3 Cl and 2 CH₃CN, 2 of the surface's own O have changed site. That state's energy includes this, on which the methods can differ much."], "states": {"about": "All of these are r²SCAN+rVV10's, unless a key names another method. An atom's number is its place in the cell, and a bonded neighbour is any atom within about 1.3 times the sum of the covalent radii. A slab's gap and edges are those of the whole thin slab at its k-points, surface states and underside included, so they aren't the material's own. Where a molecule has no bound empty level, its LUMO is a state of its box. The dipole is the whole cell's, and is positive where its positive end is on top. Numbers differ from state to state. Positions are those of the reacting atom, its ligands and their bonded neighbours, or of the atoms around a vacancy, with the vacuum along +z.", "each": [{"state": "the starting surface", "formula": "Y₄₈O₇₂", "bonded_neighbours_Å": {"Y106": "O115 2.18, O80 2.20, O111 2.24, O109 2.24, O88 2.40"}, "bonds_that_tie_it_to_the_surface_Å": {"Y106": [2.18, 2.2, 2.24, 2.24, 2.4]}, "bader_charges_e": {"Y106": 2.19}, "gap_eV": {"r²SCAN+rVV10": 3.51, "HSE06-D3(BJ)": 4.38}, "band_edges_from_the_vacuum_eV": {"r²SCAN+rVV10": {"highest_filled": -5.7, "lowest_empty": -2.19}, "HSE06-D3(BJ)": {"highest_filled": -6.37, "lowest_empty": -1.99}}, "dipole_e_Å": 0.0, "positions_Å": "O80 9.28 3.36 11.06; O88 9.46 0.75 12.39; Y106 9.36 3.00 13.22; O109 7.29 2.23 13.59; O111 9.39 5.20 13.59; O115 11.37 2.33 13.72"}, {"state": "the surface with 3 Cl and 1 CH₃CN on its Y atom and 3 H on its O atoms", "formula": "Y₄₈C₂H₆NO₇₂Cl₃", "other_starts_relaxed_by_dft_lie_higher_by_eV": [0.1, 0.11, 0.27, 0.8, 0.95, 1.71, 1.84, 1.97], "bonded_neighbours_Å": {"Y106": "O115 2.14, O109 2.22, O88 2.30, N127 2.54, Cl126 2.73, Cl124 2.92, Cl125 3.01", "H121": "O111 0.96", "H122": "O80 0.96", "H123": "O119 0.96"}, "bonds_that_tie_it_to_the_surface_Å": {"Y106": [2.14, 2.22, 2.3]}, "ligands'_bonds_to_metal_atoms_Å": ["Cl: Cl124–Y101 2.94, Cl124–Y104 2.79, Cl124–Y106 2.92", "Cl: Cl125–Y99 2.85, Cl125–Y103 2.93, Cl125–Y106 3.01", "Cl: Cl126–Y53 2.74, Cl126–Y60 2.74, Cl126–Y68 3.10, Cl126–Y106 2.73", "CH₃CN: N127–Y106 2.54"], "rise_from_its_starting_place_Å": 0.85, "bader_charges_e": {"Y106": 2.2, "Cl124": -0.8, "Cl125": -0.81, "Cl126": -0.81, "N127": -1.38, "sum over the ligands": -2.43}, "gap_eV": {"r²SCAN+rVV10": 3.57, "HSE06-D3(BJ)": 4.43}, "dipole_e_Å": 0.08}, {"state": "the surface with 3 Cl and 2 CH₃CN on its Y atom and 3 H on its O atoms", "formula": "Y₄₈C₄H₉N₂O₇₂Cl₃", "other_starts_relaxed_by_dft_lie_higher_by_eV": [0.06, 0.35, 0.8, 0.8, 1.12, 1.65, 1.68, 1.69, 1.72], "bonded_neighbours_Å": {"Y106": "O115 2.15, O109 2.22, O88 2.46, N133 2.65, N127 2.69, Cl126 2.84, Cl124 2.90, Cl125 2.96", "H121": "O80 0.96", "H122": "O111 0.96", "H123": "O119 0.96"}, "bonds_that_tie_it_to_the_surface_Å": {"Y106": [2.15, 2.22, 2.46]}, "ligands'_bonds_to_metal_atoms_Å": ["Cl: Cl124–Y101 2.95, Cl124–Y104 2.79, Cl124–Y106 2.90", "Cl: Cl125–Y99 2.86, Cl125–Y103 2.99, Cl125–Y106 2.96", "Cl: Cl126–Y53 2.75, Cl126–Y60 2.75, Cl126–Y68 3.06, Cl126–Y106 2.84", "CH₃CN: N127–Y106 2.69", "CH₃CN: N133–Y106 2.65"], "rise_from_its_starting_place_Å": 1.01, "bader_charges_e": {"Y106": 2.23, "Cl124": -0.8, "Cl125": -0.81, "Cl126": -0.81, "N127": -1.33, "N133": -1.36, "sum over the ligands": -2.44}, "gap_eV": {"r²SCAN+rVV10": 3.56, "HSE06-D3(BJ)": 4.41}, "band_edges_from_the_vacuum_eV": {"r²SCAN+rVV10": {"highest_filled": -5.31, "lowest_empty": -1.75}, "HSE06-D3(BJ)": {"highest_filled": -5.99, "lowest_empty": -1.58}}, "dipole_e_Å": 0.38, "positions_Å": "Y53 11.14 4.27 9.76; Y60 7.36 4.38 9.91; Y68 9.10 1.09 10.27; O80 16.79 5.21 14.36; O88 9.49 0.78 12.39; Y99 7.41 -0.10 13.05; Y101 11.40 6.68 13.12; Y103 11.54 0.08 13.17; Y104 7.52 6.65 13.21; Y106 9.33 2.40 14.24; O109 7.23 2.06 13.59; O111 11.22 8.78 14.34; O115 11.43 2.20 13.82; O119 14.90 2.05 14.26; H121 16.71 5.33 15.31; H122 11.31 8.80 15.30; H123 14.69 2.01 15.20; Cl124 9.38 5.26 14.74; Cl125 9.35 -0.42 15.14; Cl126 9.31 3.76 11.75; N127 10.69 2.33 16.55; C128 11.38 1.46 16.85; C129 12.23 0.33 17.14; H130 13.06 0.63 17.78; H131 12.63 -0.08 16.20; H132 11.65 -0.45 17.63; N133 7.73 2.47 16.35; C134 6.74 1.91 16.51; C135 5.50 1.19 16.61; H136 5.70 0.12 16.63; H137 4.95 1.48 17.51; H138 4.89 1.40 15.71"}, {"state": "CH₃CN", "formula": "C₂H₃N", "bader_charges_e": {"N1": -1.26}}, {"state": "the surface without its Y atom and with 3 H in its place", "formula": "Y₄₇H₃O₇₂", "other_starts_relaxed_by_dft_lie_higher_by_eV": [0.07, 0.17], "bonded_neighbours_Å": {"H120": "O108 0.97", "H121": "O110 0.96", "H122": "O114 0.96", "O80": "Y60 2.18, Y53 2.19, Y68 2.25", "O108": "H120 0.97, Y106 2.28, Y99 2.29", "O88": "Y99 2.20, Y68 2.22, Y103 2.22", "O114": "H122 0.96, Y103 2.25, Y98 2.29", "O110": "H121 0.96, Y104 2.28, Y101 2.30"}, "gap_eV": {"r²SCAN+rVV10": 3.47, "HSE06-D3(BJ)": 4.33}, "dipole_e_Å": 0.17, "positions_Å": "O80 9.27 3.40 10.96; O88 9.50 0.53 12.39; O108 7.21 2.18 13.59; O110 9.44 5.61 14.13; O114 11.70 2.14 14.16; H120 8.04 2.54 13.25; H121 9.41 4.77 14.59; H122 11.26 2.61 14.87"}, {"state": "YCl₃(CH₃CN)₂", "formula": "YC₄H₆N₂Cl₃", "bonded_neighbours_Å": {"Y1": "N11 2.44, N5 2.45, Cl3 2.49, Cl4 2.49, Cl2 2.49"}, "bader_charges_e": {"Y1": 2.18, "Cl2": -0.75, "Cl3": -0.75, "Cl4": -0.75, "N5": -1.37, "N11": -1.37}, "homo_lumo_gap_eV": {"r²SCAN+rVV10": 4.82, "HSE06-D3(BJ)": 5.8}, "positions_Å": "Y1 8.45 10.51 10.65; Cl2 9.72 9.12 9.01; Cl3 6.00 10.18 10.92; Cl4 9.64 12.22 12.02; N5 8.05 12.17 8.89; C6 7.89 12.92 8.04; C7 7.68 13.86 6.98; H8 8.14 13.50 6.07; H9 8.11 14.83 7.25; H10 6.61 13.99 6.80; N11 8.89 8.83 12.37; C12 9.11 8.03 13.16; C13 9.39 7.03 14.16; H14 8.46 6.69 14.61; H15 10.03 7.45 14.93; H16 9.90 6.18 13.70"}, {"state": "HCl", "formula": "HCl", "bonded_neighbours_Å": {"H1": "Cl2 1.28"}, "bader_charges_e": {"H1": 0.29, "Cl2": -0.29}}, {"state": "H₂O", "formula": "H₂O", "bonded_neighbours_Å": {"H1": "O2 0.96"}, "bader_charges_e": {"H1": 0.57, "O2": -1.14}}]}, "run_times": ["r²SCAN+rVV10 relaxation in our DFT code, with the learned potential PET-MAD choosing the steps, 27 runs (120 to 138 atoms): 65 to 878 s each on 16 vCPUs (AMD EPYC, AMD EPYC 9755, Intel Xeon, Intel Xeon 6975P-C).", "r²SCAN+rVV10 single point in our DFT code, with a search for lower electronic states, 27 runs (120 to 138 atoms): 119 to 741 s each on 16 vCPUs (AMD EPYC, AMD EPYC 9755, Intel Xeon, Intel Xeon 6975P-C).", "search for low forms with the learned potential PET-MAD and D3(BJ), 26 runs (122 to 150 atoms): 953 to 6,604 s each on 16 vCPUs (AMD EPYC, Intel Xeon).", "search for low forms with the learned potential PET-MAD and D3(BJ) (120 atoms): 2,345 s on 32 vCPUs (AMD EPYC).", "rev-vdW-DF2 single point in our DFT code, with a search for lower electronic states, 5 runs (120 to 138 atoms): 70 to 177 s each on 16 vCPUs (AMD EPYC, AMD EPYC 9755).", "RPBE single point in our DFT code, with a search for lower electronic states, 5 runs (120 to 138 atoms): 60 to 145 s each on 16 vCPUs (AMD EPYC, AMD EPYC 9755, Intel Xeon).", "HSE06-D3(BJ) single point in our DFT code, with a search for lower electronic states, 3 runs (120 to 122 atoms): 18 to 21 s each on one H200.", "ωB97M-V single point in our DFT code, with a search for lower electronic states, 2 runs (120 to 122 atoms): 44 to 51 s each on one H200.", "HSE06-D3(BJ) single point in our DFT code, with a search for lower electronic states, 2 runs (132 to 138 atoms): 25 to 31 s each on one H100.", "ωB97M-V single point in our DFT code, with a search for lower electronic states, 3 runs (122 to 138 atoms): 59 to 65 s each on one H100.", "search for a molecule's low forms with the learned potential OrbMol-v2, 4 runs (2 to 16 atoms): 8 to 36 s each on 8 vCPUs (AMD EPYC).", "r²SCAN+rVV10 relaxation of a molecule in our DFT code, with the learned potential OrbMol-v2 choosing the steps, 4 runs (2 to 16 atoms): 13 to 52 s each on 16 vCPUs (AMD EPYC, Intel Xeon).", "r²SCAN+rVV10 single point of a molecule in our DFT code, with a search for lower electronic states, 3 runs (2 to 6 atoms): 32 to 62 s each on 8 vCPUs (AMD EPYC, Intel Xeon).", "rev-vdW-DF2 single point of a molecule in our DFT code, with a search for lower electronic states, 3 runs (2 to 6 atoms): 18 to 24 s each on 8 vCPUs (AMD EPYC).", "RPBE single point of a molecule in our DFT code, with a search for lower electronic states, 3 runs (2 to 6 atoms): 9 to 12 s each on 8 vCPUs (AMD EPYC).", "HSE06-D3(BJ) single point of a molecule in our DFT code, with a search for lower electronic states, 3 runs (2 to 6 atoms): 17 to 26 s each on 8 vCPUs (AMD EPYC).", "a run of our DFT code that needed more memory (6 atoms): 226 s on 8 vCPUs (Intel Xeon).", "ωB97M-V single point of a molecule in our DFT code, with a search for lower electronic states (6 atoms): 77 s on 16 vCPUs (AMD EPYC).", "r²SCAN+rVV10 single point of a molecule in our DFT code, with a search for lower electronic states (16 atoms): 73 s on 16 vCPUs (AMD EPYC).", "rev-vdW-DF2 single point of a molecule in our DFT code, with a search for lower electronic states (16 atoms): 95 s on 16 vCPUs (Intel Xeon).", "RPBE single point of a molecule in our DFT code, with a search for lower electronic states (16 atoms): 39 s on 16 vCPUs (Intel Xeon).", "HSE06-D3(BJ) single point of a molecule in our DFT code, with a search for lower electronic states (16 atoms): 11 s on one H100.", "ωB97M-V single point of a molecule in our DFT code, with a search for lower electronic states (16 atoms): 26 s on one H100.", "ωB97M-V single point of a molecule in our DFT code, with a search for lower electronic states, 2 runs (2 to 3 atoms): 60 to 66 s each on 8 vCPUs (AMD EPYC).", "r²SCAN+rVV10 single point of the bulk crystal in our DFT code, with a search for lower electronic states (40 atoms): 28 s on 16 vCPUs (AMD EPYC).", "rev-vdW-DF2 single point of the bulk crystal in our DFT code, with a search for lower electronic states (40 atoms): 12 s on 16 vCPUs (AMD EPYC).", "RPBE single point of the bulk crystal in our DFT code, with a search for lower electronic states (40 atoms): 16 s on 16 vCPUs (AMD EPYC).", "HSE06-D3(BJ) single point of the bulk crystal in our DFT code, with a search for lower electronic states (40 atoms): 26 s on one H200.", "ωB97M-V single point of the bulk crystal in our DFT code, with a search for lower electronic states (40 atoms): 66 s on one H200."]}